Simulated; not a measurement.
{"formula": "La3CoSb", "space_group": "Pm-3m", "property": "optical response and colour of a metal", "method": {"name": "r²SCAN+rVV10", "program": "dft", "known_error": "In our tests on 21 metals, its reflectance near 633 nm missed the measured one by 4 percentage points in the median, but by 19 to 28 in copper, TiN and AuAl₂, and in an earlier test by 38 in VN."}, "notes": ["The spectrum is that of independent particles, without local fields or spin–orbit coupling. The free electrons' damping isn't calculated, but taken as 0.1 eV. The transitions between bands are smeared by 0.1 eV, and their lifetimes, which would smooth peaks and dips, are left out.", "A reflectance is a flat surface's at normal incidence, and the colour is that of its mirror reflection in daylight. They and ε are means over polarisations. The film is free-standing and has that mean ε, and the sunlight is AM1.5G. The sphere is far smaller than the wavelength, and a value for a range is a mean over photon energy. The dip is the lowest clear local minimum from 390 to 750 nm, and its place is only rough.", "These are the figures of the magnetic order that is given, and can change much with that order. The plasma energy and colour can be far off if the moments are false. r²SCAN+rVV10 misplaces the f levels of La, so the transitions from or to them are unreliable.", "The lowest plasmon is taken as the first energy at which ε₁ rises through zero with an ε₂ under 2, or under 5 if that zero is sharp. The strongest peak of energy loss can lie far higher. Over 8 eV ε₁ often grazes zero, so the plasmon can be many eV wide, and another zero could have counted. Its energy hasn't been tested against measurement.", "The remaining notes are on the crystal's structure and ground state.", "r²SCAN puts the magnetic metals Cr, Fe and Co too low in energy beside many of their compounds, so one that has been made can seem unstable, most of all where that element is among its competing phases."], "caution": "The crystal's structure or ground state is in some doubt; see the notes after the results.", "structure": {"cell": {"a": 5.24}, "sites": [["La", "3c", 0, 0.5, 0.5], ["Co", "1b", 0.5, 0.5, 0.5], ["Sb", "1a", 0, 0, 0]], "relaxed_in": "r²SCAN+rVV10", "starting_structure": "a calculated one from the Alexandria database"}, "values": {"unscreened_plasma_energy_of_free_electrons_eV": 2.83, "lowest_plasmon_eV": 9.86, "interband_onset_eV": null, "reflectance_percent": {"450 nm": 44, "550 nm": 43, "633 nm": 38, "650 nm": 39}, "permittivity_at_633_nm": {"ε1": 4.3, "ε2": 11}, "dip_in_reflectance": {"wavelength_nm": 630, "reflectance_percent": 38}, "interband_ε2": {"0.5 eV": 69, "0.75 eV": 39, "1 eV": 30, "1.25 eV": 20, "1.5 eV": 16, "2 eV": 11, "3 eV": 16, "5 eV": 8.6}, "colour_CIELAB": {"L*": 71, "a*": -2, "b*": -2, "C*": 3}, "sunlight_absorbed_by_an_opaque_piece_percent": 47, "daylight_through_a_10_nm_film_percent": 33, "absorption_of_a_small_sphere_in_water_um2_per_um3": {"400 to 700 nm": 14, "700 to 1350 nm": 8.0}, "mean_interband_ε2_from_800_to_2500_nm": 32}, "ground_state": {"method": "r²SCAN+rVV10", "program": "dft", "energy_above_hull_meV_per_atom": 106, "magnetic_order": "antiferromagnetic"}, "notes_on_the_results": {"notes": ["The mean ε₁ first rises through zero at 1.77 eV, but with an ε₂ of 12 that is too damped to count as a plasmon. The lowest zero that is sharp, or has little loss, is the plasmon at 9.86 eV.", "Up to 8 eV, the mean ε₂ of the transitions between bands has a local peak of 21 at 3.5 eV. It is already over 1 at 0.3 eV, the lowest energy that is looked at, so no onset is given. A clear window, in which it stays under 1 just above the plasmon, is looked for only where the plasmon lies under 5 eV.", "Between 0.5 and 5 eV, a small sphere of it in water absorbs with its most prominent peak at 1.80 eV, where its cross-section for each volume is 15 μm² per μm³ and ε is 0.62 + 11i. By 5 eV that cross-section has risen further, to 55. The sphere's plasmon needs ε₁ near −3.5 and a small ε₂.", "The remaining notes are on the crystal's structure and ground state.", "Another structure of this formula, one from Alexandria in space group Pnma, lies 95 meV per atom below the crystal.", "DFT often gives a metal weak moments that the real one lacks, so this one's may not be real."]}, "run_times": {"this_property": ["r²SCAN+rVV10 single point with independent-particle optics (10 atoms, 7×7×7 k-mesh, 227 bands, k·p interpolation between the k-points, spin-polarised): 61 s on 16 vCPUs (Intel Xeon)."]}}